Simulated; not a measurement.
{"formula": "Y3SnS2", "space_group": "Immm", "property": "relaxed structure and formation energy", "method": {"name": "r²SCAN", "program": "dft", "known_error": "On compounds other than oxides and halides in our tests, it missed measured formation enthalpies by 0.06 eV per atom and volumes by 1.6% on average. Its competing phases and elements may have used any of our builds. Put on one zero, their energies agreed within 0.13 meV per atom in nine of ten, but about one magnetic run in fifty ended in another state."}, "notes": ["A learned potential took the relaxation's first steps, and DFT finished it. No distortion of lower symmetry was looked for, except any that an order of spins or orbitals brings, so the crystal may be unstable against one.", "The values with spin–orbit coupling rest on a further run, with no atom moved. All the others leave it out.", "The hull is built from a list of measured and predicted phases of these elements, in the same method. Most of those were relaxed by a learned potential and then loosely by DFT, which in a few left the potential's cell as it was.", "In our tests the cohesive energies of 22 transition metals missed by 0.4 eV per atom on average, and a compound carries its elements' errors in proportion.", "The states at the Fermi level are averaged over about 0.1 eV.", "A label such as Y1 counts that element's sites, in the structure's order.", "The formation energy is relative to hcp Y (ferromagnetic in r²SCAN, unlike the real metal; the moments lower that metal by about 40 meV per Y atom), grey Sn and orthorhombic S₈."], "caution": "Some of these results are doubtful; see the notes after them.", "structure": {"cell": {"a": 4.086, "b": 5.825, "c": 12.251}, "sites": [["Y", "2a", 0, 0, 0], ["Y", "4i", 0, 0, 0.3231], ["Sn", "2d", 0.5, 0, 0.5], ["S", "4j", 0.5, 0, 0.1647]], "relaxed_in": "r²SCAN", "before_relaxation": {"source": "a guess, made by putting other elements into another crystal's structure, and relaxing or resizing it with learned potentials", "space_group": "Immm", "cell": {"a": 4.069, "b": 5.848, "c": 12.28}, "sites": [["Y", "2a", 0, 0, 0], ["Y", "4i", 0, 0, 0.3217], ["Sn", "2d", 0.5, 0, 0.5], ["S", "4j", 0.5, 0, 0.1644]]}}, "values": {"formation_energy_eV_per_atom": -1.773, "energy_above_hull_meV_per_atom": 55, "cohesive_energy_eV_per_atom": 5.36, "band_gap_eV": 0.0, "states_at_fermi_level_per_eV_per_atom": 0.31, "unenhanced_sommerfeld_coefficient_mJ_per_K2_per_mol_of_atoms": 0.74, "density_g_per_cm3": 5.12, "volume_Å3_per_atom": 24.3, "magnetic_order": "none", "formation_energy_with_spin_orbit_eV_per_atom": -1.775, "band_gap_with_spin_orbit_eV": 0.0, "states_at_fermi_level_with_spin_orbit_per_eV_per_atom": 0.31, "dimensions_of_bonding": 3, "is_polar": false, "nearest_neighbours_Å": {"Y–S": 2.82, "Y–Sn": 2.91}, "neighbours": {"Y1": "4 S at 2.87 Å and 2 Sn at 2.91 Å", "Y2": "4 S (2 at 2.82 and 2 at 2.92 Å) and 2 Sn at 2.98 Å [YS₄, with angles of 92, 93 and 174°]", "Sn": "6 Y (2 at 2.91 and 4 at 2.98 Å) [octahedron, angles 87 to 93°]", "S": "6 Y (2 at 2.82, 2 at 2.87 and 2 at 2.92 Å) [SY₆ octahedron]"}, "shortest_distances_of_other_pairs_Å": {"Y–Y": 3.96}, "lowest_mixture_of_other_formulas": [{"formula": "Y5S6", "space_group": "C2/m", "share_of_atoms": 0.516, "formation_energy_eV_per_atom": -2.368, "structure_is_from": "Alexandria"}, {"formula": "Y5Sn3S", "space_group": "P6_3/mcm", "share_of_atoms": 0.469, "formation_energy_eV_per_atom": -1.273, "structure_is_by_analogy": true}, {"formula": "YSn2", "space_group": "Cmcm", "share_of_atoms": 0.016, "formation_energy_eV_per_atom": -0.639, "structure_is_from": "the Materials Project"}], "energy_above_that_mixture_meV_per_atom": 55}, "notes_on_the_results": {"notes": ["Through its 4 S, Y1 shares edges with 4 Y, and corners with 12 Y (Y–S–Y 92 to 179°). Through its 4 S, Y2 shares edges with 5 Y, and corners with 10 Y (Y–S–Y 92 to 179°). That count leaves out Sn.", "Learned potentials relaxed some other structures of this formula and put them higher, and DFT didn't calculate them, so one may still be lower. The nearest is in space group P-3m1, and is estimated to lie about 10 meV per atom higher.", "The relaxed crystal is itself among the listed phases, one built by analogy with a form of Y₃SiS₂.", "No lower state came from starting with parallel spins."]}, "run_times": {"relaxation_and_ground_state": ["The learned potential PET-MAD, first guess at the structure, which DFT may not use (6 atoms): 11 s on 4 vCPUs (AMD EPYC).", "r²SCAN single point, 5 runs (6 atoms): from 7 s (240 k-points, light settings) to 14 s (576 k-points) on 4 vCPUs, summing to 50 s.", "r²SCAN relaxation (6 atoms, 243 k-points, 5 steps): 12 s on 4 vCPUs (Intel Xeon).", "r²SCAN single point with band energies (6 atoms, 320 k-points, bands at 249 k-points): 8 s on 16 vCPUs (AMD EPYC).", "r²SCAN single point with density of states (6 atoms, 135 k-points, 1,080-point k-mesh for the density of states): 13 s on 4 vCPUs (AMD EPYC).", "r²SCAN+SOC single point with density of states (6 atoms, 135 k-points, 1,080-point k-mesh for the density of states): 16 s on 16 vCPUs (AMD EPYC).", "Together these used 12 vCPU-minutes."]}}